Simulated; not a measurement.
{"material": "amorphous SiO₂/largely crystalline HfO₂ with an oxide layer of 50% Lu and 50% Mg", "family": "dipole layers between amorphous silica and largely crystalline hafnia", "design": {"dopant": "Mg", "codopant": "Lu", "share": 50}, "added_cations_1e14_per_cm2": {"Lu": 3.63, "Mg": 3.63}, "method": "Learned potentials made this structure. NEP89 quenched the two films, and PET-MAD relaxed them, and then, with every mass set to 25 u, melted the middle of the stack at 5000 K, held it at 3200 K for 4.5 ps, cooled it to 1400 K in 9 ps and then to 100 K, and relaxed it. r²SCAN at 500 eV (PAW, Γ point, dipole correction) then relaxed it for up to 12 steps, towards 0.12 eV/Å. Atoms tagged 0 stayed where the potentials put them, and those tagged 2 moved as one body. The undoped stacks' and crystalline oxides' values were calculated beforehand in the DFT code, with the same PAW files. A threshold shift is the vacuum step of a blank, which is the same stack with a layer of HfO₂, less this stack's.", "check_against_measurements": "This method missed its check: for six elements, differences between mean shifts were 0.32 V off, where 0.25 was allowed and predicting no change gives 0.44. That supports a large change's direction, and not its size. The other quantities are unchecked. No measured shift was compared for Lu.", "limits": "There is no silicon channel, gate metal or fixed charge, and the layer was put at the interface by hand. The potentials have no explicit long-range electrostatics. PET-MAD's energies favour large dipoles more than r²SCAN's do, so it probably exaggerates differences between layers. The slab's free faces can set its gap. The melt's height is fixed by an assumed volume for each oxide, which the added thickness mostly repeats.", "note": "This is one small glass. Its step scatters from glass to glass by 0.6 to 1.2 V, depending on the layer, so only the mean of many is a prediction. A state's shares are as the DFT code divides it among the atoms, and another division would give other shares.", "zero_of_the_shifts": "The blank only adds HfO₂ to HfO₂, which should shift nothing, yet its vacuum step lies 0.26 ± 0.05 V from that of the stack with no layer, for an unknown cause. So the zero of these shifts is unsure by about that much, and those from the blank were mostly more negative than the measured ones.", "threshold_shift_of_all_cells_V": {"mean": -0.289, "standard_error": 0.077, "cells": 128, "mean_from_the_stack_with_no_layer": -0.025}, "r2SCAN": {"vacuum_step_hafnia_less_silica_eV": -1.606, "slab_gap_eV": 3.869, "highest_filled_state_shares": {"O": 0.86, "Si": 0.02, "Hf": 0.0, "Mg": 0.01, "Lu": 0.11}, "lowest_empty_state_shares": {"O": 0.39, "Si": 0.0, "Hf": 0.6, "Mg": 0.0, "Lu": 0.0}, "threshold_shift_V": -0.322, "largest_force_left_eV_per_angstrom": 1.006, "dopants": {"Lu": {"effective_coordination_number": 5.57, "oxygen_bond_angstrom": 2.218, "share_of_its_oxygens_on_Si": 0.33, "share_of_its_oxygens_on_Hf": 0.62}, "Mg": {"effective_coordination_number": 4.37, "oxygen_bond_angstrom": 2.034, "share_of_its_oxygens_on_Si": 0.62, "share_of_its_oxygens_on_Hf": 0.5}}, "Si_O_Si_bridges": 41, "oxygens_on_one_Si": 14, "O_O_bonds": 0}, "structure_from_the_learned_potentials": {"cell_angstrom": [10.5, 10.5, 28.0], "elements": "O O O O Si O O Si Si Si O O Si O O O O Si Si O O O O O Si Si O Si O O O O O Si Si Si O Si Si Si Si O O O O O O Si O O O O O O O O O O Si Si Si O O Si O O Si O O O Si O O O O O Hf O O Hf O O O O Hf O O O O O O O Hf O Hf O Hf O O Hf O O Hf Hf Hf Hf O Hf Hf O O Hf O O Hf O O O O O O Hf Hf O Hf O O O O O Hf Hf Hf O O Hf O Hf O O Hf O O O O Mg O Lu Mg Mg O O O O O Mg O Lu Lu Lu O O", "tags": "101101000001100010010001011001010111111110001101100101011110111010010001211112222122122111112211122211121112211212122121211121121212222212211222111111111111111111", "positions_angstrom": [[1.188, 5.9, 10.505], [8.428, 9.501, 7.177], [1.255, 2.452, 9.316], [8.496, 5.15, 12.986], [6.46, 1.243, 5.701], [8.203, 5.806, 10.396], [7.334, 5.438, 5.418], [0.918, 10.482, 6.215], [5.293, 10.36, 7.945], [8.407, 6.592, 5.876], [3.147, 2.494, 5.784], [5.14, 7.038, 14.365], [7.706, 7.316, 10.778], [2.041, 4.934, 5.754], [6.105, 4.55, 7.667], [6.341, 0.931, 7.293], [5.122, 10.469, 9.548], [0.314, 2.493, 8.028], [7.405, 8.448, 7.873], [1.729, 8.35, 9.664], [0.814, 1.424, 6.937], [8.409, 8.034, 5.046], [5.873, 8.886, 7.484], [4.692, 5.461, 9.672], [0.693, 5.272, 6.622], [4.484, 0.448, 10.973], [5.522, 1.543, 11.703], [3.574, 0.929, 5.829], [9.287, 2.164, 8.421], [5.296, 2.924, 9.665], [3.861, 0.274, 7.305], [9.3, 0.322, 13.287], [2.281, 0.068, 5.317], [0.454, 9.115, 8.91], [0.941, 4.793, 11.677], [8.521, 4.625, 11.507], [1.046, 5.504, 13.123], [0.938, 6.876, 9.298], [9.084, 1.019, 9.571], [6.333, 6.403, 15.26], [0.267, 0.954, 13.188], [7.872, 6.982, 7.368], [10.147, 10.115, 5.266], [5.003, 0.852, 5.031], [4.167, 9.676, 11.915], [10.05, 7.758, 9.06], [0.218, 3.897, 7.286], [5.919, 3.068, 11.194], [3.083, 1.251, 10.745], [9.927, 5.966, 5.851], [1.153, 6.205, 7.849], [6.133, 7.008, 11.386], [7.592, 0.254, 5.04], [1.271, 10.186, 13.532], [3.555, 4.084, 7.794], [7.948, 0.829, 10.558], [3.722, 6.567, 12.045], [7.498, 3.39, 11.138], [1.773, 2.177, 10.83], [6.264, 4.364, 6.036], [4.917, 5.852, 11.237], [10.254, 10.433, 9.497], [10.046, 4.071, 11.233], [4.898, 4.13, 8.708], [0.602, 1.379, 11.616], [6.743, 2.852, 5.586], [3.355, 4.049, 6.169], [2.078, 3.617, 11.515], [0.94, 9.397, 7.419], [4.732, 4.597, 5.48], [8.635, 9.6, 5.568], [7.454, 8.32, 9.493], [4.512, 9.599, 21.154], [8.514, 7.926, 19.317], [0.656, 4.561, 18.837], [8.397, 4.274, 19.247], [9.624, 4.098, 17.421], [7.281, 0.853, 22.914], [1.983, 9.598, 20.948], [0.741, 2.6, 22.536], [7.281, 7.855, 22.925], [8.193, 2.544, 17.22], [7.281, 4.348, 22.92], [4.838, 4.354, 22.962], [7.172, 3.068, 15.404], [4.838, 7.848, 22.965], [4.517, 2.602, 21.149], [6.001, 7.956, 18.905], [8.279, 0.88, 19.393], [0.629, 9.732, 17.262], [3.16, 4.348, 19.392], [5.821, 0.703, 18.566], [5.986, 2.6, 22.542], [9.76, 9.599, 21.157], [4.603, 4.434, 16.87], [3.333, 6.038, 17.293], [7.018, 2.483, 18.787], [4.839, 0.852, 22.965], [7.232, 6.108, 20.965], [5.985, 9.599, 22.546], [0.547, 2.49, 17.351], [3.192, 7.824, 19.338], [1.702, 2.991, 15.626], [0.736, 6.1, 22.539], [1.842, 2.842, 18.874], [1.96, 9.366, 18.761], [2.738, 0.842, 19.067], [3.398, 7.85, 21.434], [5.981, 6.101, 22.546], [3.137, 2.944, 17.325], [0.615, 2.23, 14.117], [8.645, 7.852, 21.447], [6.767, 9.599, 13.32], [7.231, 9.601, 20.961], [7.203, 6.215, 18.723], [4.515, 6.102, 21.146], [10.093, 4.354, 22.967], [3.275, 4.212, 15.115], [2.034, 7.853, 22.912], [0.748, 7.622, 18.586], [9.761, 6.103, 21.153], [2.026, 6.05, 18.848], [9.627, 8.115, 17.324], [5.562, 2.518, 16.615], [3.401, 4.351, 21.431], [8.718, 4.294, 15.588], [5.995, 4.757, 15.238], [1.988, 2.602, 20.948], [5.968, 6.55, 16.867], [2.034, 4.347, 22.905], [7.173, 9.643, 18.849], [3.403, 0.85, 21.431], [8.649, 4.352, 21.445], [10.094, 0.851, 22.965], [9.764, 2.604, 21.153], [0.74, 9.598, 22.538], [3.269, 9.277, 17.132], [8.651, 0.851, 21.443], [2.034, 0.848, 22.902], [5.97, 4.427, 18.448], [1.742, 9.554, 15.522], [1.985, 6.106, 20.952], [10.092, 7.848, 22.969], [7.236, 2.606, 20.959], [8.856, 6.179, 17.446], [4.466, 7.664, 17.72], [10.296, 8.039, 15.371], [4.11, 0.981, 17.23], [2.482, 8.972, 12.565], [7.427, 0.776, 12.559], [2.588, 8.134, 14.359], [8.087, 9.333, 17.11], [5.239, 4.37, 11.917], [0.64, 4.72, 15.987], [8.633, 7.964, 11.895], [5.424, 8.349, 12.848], [7.175, 2.209, 13.774], [9.741, 5.786, 14.567], [3.102, 6.081, 14.051], [8.561, 8.809, 13.806], [7.771, 6.996, 14.864], [2.54, 0.905, 15.668]]}, "structure_after_r2SCAN": {"cell_angstrom": [10.5, 10.5, 28.0], "elements": "O O O O Si O O Si Si Si O O Si O O O O Si Si O O O O O Si Si O Si O O O O O Si Si Si O Si Si Si Si O O O O O O Si O O O O O O O O O O Si Si Si O O Si O O Si O O O Si O O O O O Hf O O Hf O O O O Hf O O O O O O O Hf O Hf O Hf O O Hf O O Hf Hf Hf Hf O Hf Hf O O Hf O O Hf O O O O O O Hf Hf O Hf O O O O O Hf Hf Hf O O Hf O Hf O O Hf O O O O Mg O Lu Mg Mg O O O O O Mg O Lu Lu Lu O O", "tags": "101101000001100010010001011001010111111110001101100101011110111010010001211112222122122111112211122211121112211212122121211121121212222212211222111111111111111111", "positions_angstrom": [[1.341, 5.915, 10.425], [8.428, 9.501, 7.177], [1.362, 2.535, 9.203], [8.401, 5.078, 12.65], [6.46, 1.243, 5.701], [8.233, 6.056, 10.24], [7.334, 5.438, 5.418], [0.918, 10.482, 6.215], [5.293, 10.36, 7.945], [8.407, 6.592, 5.876], [3.147, 2.494, 5.784], [4.96, 7.016, 14.258], [7.618, 7.455, 10.785], [2.041, 4.934, 5.754], [6.105, 4.55, 7.667], [6.341, 0.931, 7.293], [5.004, 10.427, 9.514], [0.314, 2.493, 8.028], [7.405, 8.448, 7.873], [1.657, 8.388, 9.735], [0.814, 1.424, 6.937], [8.409, 8.034, 5.046], [5.873, 8.886, 7.484], [4.688, 5.526, 9.592], [0.693, 5.272, 6.622], [4.247, 0.388, 10.871], [5.23, 1.45, 11.592], [3.574, 0.929, 5.829], [9.287, 2.164, 8.421], [5.176, 2.969, 9.76], [3.861, 0.274, 7.305], [8.916, 0.497, 13.205], [2.281, 0.068, 5.317], [0.379, 9.128, 8.877], [0.889, 4.769, 11.471], [8.457, 4.701, 11.121], [0.944, 5.491, 12.904], [0.93, 6.883, 9.261], [9.206, 1.163, 9.767], [6.247, 6.244, 14.827], [-0.103, 0.908, 12.79], [7.872, 6.982, 7.368], [10.147, 10.115, 5.266], [5.003, 0.852, 5.031], [3.956, 9.557, 11.721], [10.041, 7.735, 9.028], [0.218, 3.897, 7.286], [5.988, 3.035, 11.33], [2.73, 1.026, 10.735], [9.927, 5.966, 5.851], [1.153, 6.205, 7.849], [6.063, 7.063, 11.351], [7.592, 0.254, 5.04], [0.857, 10.079, 12.906], [3.555, 4.084, 7.794], [7.916, 0.879, 10.533], [3.639, 6.561, 11.918], [7.428, 3.576, 10.614], [1.611, 2.152, 10.709], [6.264, 4.364, 6.036], [4.889, 5.859, 11.156], [10.159, 10.394, 9.438], [10.011, 4.189, 10.854], [4.898, 4.13, 8.708], [0.08, 1.541, 11.187], [6.743, 2.852, 5.586], [3.355, 4.049, 6.169], [1.944, 3.516, 11.495], [0.94, 9.397, 7.419], [4.732, 4.597, 5.48], [8.635, 9.6, 5.568], [7.439, 8.444, 9.492], [4.593, 9.399, 20.421], [8.576, 7.748, 18.594], [0.725, 4.319, 18.239], [8.476, 4.115, 18.537], [9.686, 3.853, 16.798], [7.362, 0.652, 22.18], [2.064, 9.397, 20.215], [0.822, 2.399, 21.803], [7.362, 7.655, 22.192], [8.191, 2.341, 16.49], [7.361, 4.148, 22.187], [4.918, 4.153, 22.229], [7.184, 3.002, 14.628], [4.918, 7.647, 22.232], [4.597, 2.401, 20.416], [6.06, 7.824, 18.205], [8.354, 0.663, 18.661], [0.653, 9.593, 16.7], [3.287, 4.176, 18.586], [5.871, 0.505, 17.794], [6.067, 2.4, 21.809], [9.84, 9.398, 20.424], [4.607, 4.181, 16.343], [3.297, 5.887, 16.444], [7.05, 2.228, 18.058], [4.92, 0.652, 22.232], [7.313, 5.908, 20.232], [6.065, 9.399, 21.813], [0.58, 2.264, 16.707], [3.276, 7.576, 18.604], [1.741, 2.839, 14.987], [0.816, 5.9, 21.805], [1.91, 2.615, 18.182], [2.087, 9.186, 18.061], [2.845, 0.643, 18.371], [3.479, 7.649, 20.7], [6.061, 5.9, 21.813], [3.188, 2.676, 16.644], [0.478, 2.149, 13.607], [8.726, 7.651, 20.714], [6.377, 9.708, 13.449], [7.311, 9.401, 20.228], [7.298, 5.973, 18.06], [4.596, 5.901, 20.413], [10.174, 4.153, 22.234], [3.322, 3.97, 14.504], [2.115, 7.652, 22.179], [0.832, 7.432, 17.958], [9.842, 5.903, 20.42], [2.054, 5.836, 18.096], [9.716, 7.959, 16.801], [5.615, 2.336, 15.817], [3.482, 4.15, 20.697], [8.771, 4.084, 14.981], [6.013, 4.615, 14.664], [2.068, 2.402, 20.215], [5.972, 6.178, 16.452], [2.115, 4.146, 22.172], [7.196, 9.458, 18.108], [3.484, 0.65, 20.698], [8.73, 4.152, 20.712], [10.175, 0.651, 22.232], [9.844, 2.403, 20.42], [0.82, 9.397, 21.804], [3.34, 9.141, 16.455], [8.732, 0.651, 20.709], [2.115, 0.647, 22.168], [6.023, 4.093, 17.85], [1.564, 9.506, 14.822], [2.066, 5.906, 20.219], [10.173, 7.648, 22.236], [7.317, 2.405, 20.226], [8.953, 5.999, 16.752], [4.506, 7.502, 16.988], [10.244, 7.947, 14.823], [4.164, 0.746, 16.408], [2.263, 8.658, 11.862], [7.054, 0.632, 12.242], [2.453, 8.126, 13.813], [8.139, 9.154, 16.332], [5.27, 4.446, 11.891], [0.731, 4.601, 15.498], [8.425, 8.156, 11.977], [5.111, 8.367, 12.775], [6.898, 2.541, 12.79], [9.637, 5.803, 14.153], [2.941, 6.008, 13.926], [8.227, 8.966, 13.956], [7.64, 6.892, 14.464], [2.503, 0.78, 14.945]]}, "run_times": ["melt and quench of 2 cells with the learned potential PET-MAD, 64 runs (162 atoms): 2,270 to 4,951 s each on 4 vCPUs (AMD EPYC, Intel Xeon).", "r²SCAN relaxation, 128 runs (162 atoms): 87 to 965 s each on 16 vCPUs (AMD EPYC, Intel Xeon).", "HSE06 single point, 4 runs (162 atoms): 624 to 1,263 s each on 16 vCPUs (AMD EPYC, Intel Xeon)."]}